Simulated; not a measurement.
{"formula": "Ba2Pd2Sb", "space_group": "C2/c", "property": "Mössbauer parameters", "of": {"nucleus": "121Sb"}, "method": {"name": "r²SCAN+rVV10", "program": "dft", "known_error": "In our tests its isomer shifts missed 16 measured ones by 0.5 mm/s on average, and its quadrupole couplings missed 83 measured ones of various elements, three of them Sb's, by 10% in the median."}, "notes": ["The parameters are for atoms at rest. Velocities are for the γ ray of 37.13 keV. The coupling is eQVzz, for the ground level's tabulated quadrupole moment Q of −543 mb (Stone, IAEA, INDC(NDS)-0833, 2021).", "The isomer shift is against InSb, from the density at the nucleus by a straight line that is fitted to the measured shifts of 16 sites. In our tests that line put InSb itself at +0.47 mm/s, and not at zero. How well it ranks similar crystals hasn't been tested.", "Spin–orbit coupling is left out, which can move the gradients at and beside Sb. In our tests it moved some heavy elements' by next to nothing, and Bi's in Bi₂Se₃ by over half."], "values": {"sites": {"Sb": {"isomer_shift_mm_per_s": 1.28, "quadrupole_coupling_mm_per_s": -6.06, "Vzz_1e21_V_per_m2": 13.8, "asymmetry": 0.43, "Vzz_axis": "towards a neighbouring Pd"}}}, "structure": {"cell": {"a": 10.391, "b": 6.128, "c": 8.752, "beta": 103.48}, "sites": [["Ba", "8f", 0.1475, 0.1452, 0.1499], ["Pd", "8f", 0.1308, 0.3756, 0.4939], ["Sb", "4e", 0, 0.65, 0.25]], "relaxed_in": "r²SCAN+rVV10", "starting_structure": "a calculated one from the Alexandria database"}, "ground_state": {"method": "r²SCAN+rVV10", "program": "dft", "energy_above_hull_meV_per_atom": 83, "magnetic_order": "none"}, "notes_on_the_results": {"notes": ["By Löwdin's projections, Sb's valence shell holds 1.49 s and 3.62 p electrons, of which the p orbital along the axis of Vzz holds 1.13 electrons, and the two across it 1.25 each on average. These counts move charge from anions to cations, so they compare only between sites with like neighbours, and to about 0.03 electron. In our tests an imbalance of under 0.2 electron followed the gradient poorly. In a few test crystals an s electron was worth about −19 mm/s of shift, and a p electron +1."]}, "run_times": {"this_property": ["r²SCAN+rVV10 single point with electric field gradients, 2 runs (10 atoms): 22 s (726 k-points) and 64 s (1,568 k-points) on 16 vCPUs.", "r²SCAN+rVV10 single point (10 atoms, 320 k-points): 17 s on 16 vCPUs (AMD EPYC).", "Together these used 27 vCPU-minutes."]}}